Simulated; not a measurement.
{"material": "Ag3In", "structure_type": "space group Pm-3m", "space_group": "Pm-3m (221)", "method": "Plane-wave PAW DFT, on a perfect, fully ordered crystal. r²SCAN, PBEsol and RPBE each relaxed it at 0 K within its space group, and searched its primitive cell for a lower electronic or magnetic state. Each keeps its own lattice. The main method is r²SCAN, whose lattice and moments any further method takes, with no such search. Spin–orbit coupling is left out unless it's named. The linearised Boltzmann equation was solved with harmonic phonons and their couplings from density-functional perturbation theory. It leaves out thermal expansion, anharmonicity, defects, and scattering by other electrons or by spins. A mean resistivity is that of the mean conductivity. A mean free path is the Fermi surface's ρλ over the resistivity, unless it's weighted by the current.", "lab_check": "This method missed its lab check. At room temperature the main method differed from the measured phonon-limited resistivities of 10 compounds by a factor of 1.6 on average (7 too low). Studies of one compound can differ by 70%. It differed from 16 less certain values, most of which include defects' resistance, by a factor of 1.9 on average (15 too low).", "conventional_cell_by_method": {"r²SCAN": {"a_A": 4.1876}, "PBEsol": {"a_A": 4.1392}, "RPBE": {"a_A": 4.299}}, "primitive_cell_in_r²SCAN": {"vectors_A": [[4.1876, 0.0, 0.0], [0.0, 4.1876, 0.0], [0.0, 0.0, 4.1876]], "fractional_sites": [["Ag", 0.0, 0.5, 0.5], ["Ag", 0.5, 0.0, 0.5], ["Ag", 0.5, 0.5, 0.0], ["In", 0.0, 0.0, 0.0]]}, "by_method": {"r²SCAN": {"resistivity_uohm_cm": {"295 K": 5.67, "373 K": 7.2, "673 K": 13.0}, "at_295_K": {"mean_free_path_nm": 16.1, "current_weighted_mean_free_path_nm": 17.1}, "on_the_0_K_Fermi_surface": {"electron_phonon_coupling": 0.361, "transport_coupling": 0.366, "log_mean_phonon_meV": 8.44, "squared_plasma_energy_eV2": 73.8}}, "PBEsol": {"resistivity_uohm_cm": {"295 K": 5.06, "373 K": 6.44, "673 K": 11.7}, "at_295_K": {"mean_free_path_nm": 17.8, "current_weighted_mean_free_path_nm": 18.8}, "on_the_0_K_Fermi_surface": {"electron_phonon_coupling": 0.306, "transport_coupling": 0.317, "log_mean_phonon_meV": 9.18, "squared_plasma_energy_eV2": 71.7}}, "RPBE": {"resistivity_uohm_cm": {"295 K": 6.88, "373 K": 8.71, "673 K": 15.6}, "at_295_K": {"mean_free_path_nm": 13.8, "current_weighted_mean_free_path_nm": 14.5}, "on_the_0_K_Fermi_surface": {"electron_phonon_coupling": 0.408, "transport_coupling": 0.397, "log_mean_phonon_meV": 7.45, "squared_plasma_energy_eV2": 65.5}}, "r²SCAN with spin–orbit coupling": {"resistivity_uohm_cm": {"295 K": 5.79, "373 K": 7.36, "673 K": 13.3}, "at_295_K": {"mean_free_path_nm": 15.9, "current_weighted_mean_free_path_nm": 16.8}, "on_the_0_K_Fermi_surface": {"electron_phonon_coupling": 0.363, "transport_coupling": 0.368, "log_mean_phonon_meV": 8.46, "squared_plasma_energy_eV2": 72.8}}}, "mean_resistivity_at_295_K": {"range_across_methods_as_percent_of_their_mean": 31.0, "over_copper's_in_the_same_functional": {"r²SCAN": 3.42, "PBEsol": 3.12, "RPBE": 3.69, "r²SCAN with spin–orbit coupling": 3.49}}, "convergence_in_r²SCAN_at_295_K": {"meshes": {"electrons": [16, 16, 16], "phonons": [4, 4, 4], "scattering": [16, 16, 16]}, "compared_with": {"electrons": [24, 24, 24], "phonons": [6, 6, 6], "scattering": [24, 24, 24]}, "largest_change_of_the_resistivity_along_an_axis_percent": 0.2}, "run_times": ["r²SCAN relaxation of the crystal, with a search for lower electronic states, in the DFT code (4 atoms): 26 s on 32 vCPUs (Intel Xeon).", "PBEsol relaxation of the crystal, with a search for lower electronic states, in the DFT code (4 atoms): 18 s on 32 vCPUs (AMD EPYC 9755).", "RPBE relaxation of the crystal, with a search for lower electronic states, in the DFT code (4 atoms): 18 s on 32 vCPUs (Intel Xeon).", "r²SCAN phonons and phonon-limited resistivity, in the DFT code, 3 runs (4 atoms): 43 to 151 s each on one H100.", "PBEsol phonons and phonon-limited resistivity, in the DFT code, 2 runs (4 atoms): 316 to 568 s each on 32 vCPUs (AMD EPYC 9755, Intel Xeon).", "RPBE phonons and phonon-limited resistivity, in the DFT code, 2 runs (4 atoms): 304 to 333 s each on 32 vCPUs (AMD EPYC 9755, Intel Xeon).", "r²SCAN with spin–orbit coupling phonons and phonon-limited resistivity, in the DFT code, 2 runs (4 atoms): 110 to 116 s each on one H100."]}